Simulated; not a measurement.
{"formula": "Bi2Ti4O11", "space_group": "C2/c", "property": "dielectric response", "method": {"name": "r²SCAN perturbation theory, at 0 K", "program": "dft", "known_error": "In our tests of r²SCAN on salts of Pb or Bi, without spin–orbit coupling, the static permittivity was typically 17% from the measured one and up to 68% (12 crystals), and no electronic permittivity under 10 was compared with a measurement."}, "notes": ["The indices and the reflectance, at normal incidence, hold well below the gap and above the vibrations, and the polarisability is by Clausius and Mossotti's relation. A single permittivity is a mean over directions, and the single index and the reflectance follow from the mean electronic permittivity. The principal indices are listed lowest first, and the birefringence is their spread.", "Tensors have x along a and y in the plane of a and b, and a Born tensor is that of the atom at its site's listed position, with a row for each direction of the field. An element's sites are numbered in the structure's order.", "The listed frequencies are harmonic, at Γ and transverse, with each degenerate set given once. Stability away from Γ wasn't calculated."], "values": {"static_permittivity": 56.1, "electronic_permittivity": 6.02, "ionic_permittivity": 50.1, "refractive_index": 2.45, "principal_refractive_indices": [2.366, 2.497, 2.498], "birefringence": 0.133, "reflectance_below_the_gap": 0.177, "electronic_polarisability_Å3_per_formula_unit": 31.2, "static_permittivity_tensor": [[28.4, 0, 5.1], [0, 68.6, 0], [5.1, 0, 71.3]], "electronic_permittivity_tensor": [[5.62, 0, 0.12], [0, 6.23, 0], [0.12, 0, 6.22]], "born_charges_e": [{"site": "Bi", "mean": 4.26, "tensor": [[3.42, 0.15, -0.3], [0.24, 4.96, -0.09], [-0.38, -0.34, 4.4]]}, {"site": "Ti1", "mean": 6.12, "tensor": [[5.97, 0.14, 0.51], [0.16, 5.71, 0.04], [-0.07, -0.17, 6.68]]}, {"site": "Ti2", "mean": 6.29, "tensor": [[5.97, -0.06, 0.29], [-0.05, 6.79, 0.09], [0.69, 0.25, 6.12]]}, {"site": "O1", "mean": -3.2, "tensor": [[-2.46, 0, 1.12], [0, -1.18, 0], [2.27, 0, -5.97]]}, {"site": "O2", "mean": -3.07, "tensor": [[-4.29, 0.07, -2.2], [0.11, -1.34, 0.02], [-2.44, -0.1, -3.59]]}, {"site": "O3", "mean": -3.06, "tensor": [[-1.85, 0.07, 0.65], [0.02, -4.84, 0.09], [0.68, -0.03, -2.49]]}, {"site": "O4", "mean": -3.22, "tensor": [[-1.84, -0.07, 0.67], [-0.04, -5.65, 0], [0.61, 0.14, -2.16]]}, {"site": "O5", "mean": -2.65, "tensor": [[-2.8, -0.19, -0.15], [-0.49, -2.72, 0.41], [0.35, 0.32, -2.44]]}, {"site": "O6", "mean": -3.06, "tensor": [[-3.35, -0.07, -0.03], [-0.1, -2.31, -0.42], [-0.59, -0.58, -3.53]]}], "infrared_active_frequencies_cm-1": [61, 64, 68, 80, 92, 99, 136, 150, 159, 167, 180, 196, 200, 228, 238, 240, 241, 246, 256, 261, 268, 286, 290, 309, 331, 336, 354, 363, 397, 407, 408, 421, 441, 441, 451, 459, 464, 472, 488, 494, 536, 575, 596, 598, 661, 692, 876, 891], "permittivity_that_each_adds": [10.6, 5.49, 0.01, 0.52, 0.08, 0.11, 1.19, 1.69, 2.3, 0.25, 1.18, 0.54, 1.55, 5.31, 4.9, 1.66, 0.38, 0.21, 0.45, 0.2, 4.04, 0.62, 0.52, 0.39, 0.12, 0.2, 0.07, 0.0, 0.49, 1.34, 0.07, 0.03, 1.57, 0.4, 0.23, 0.01, 0.06, 0.1, 0.02, 0.75, 0.0, 0.1, 0.0, 0.01, 0.0, 0.15, 0.0, 0.15], "other_optical_frequencies_cm-1": [45, 50, 65, 75, 81, 105, 114, 117, 125, 127, 148, 160, 165, 172, 185, 208, 223, 228, 237, 239, 249, 256, 269, 279, 304, 315, 327, 340, 358, 366, 372, 403, 409, 417, 434, 441, 456, 465, 480, 493, 497, 505, 514, 537, 600, 601, 606, 608, 765, 787, 851], "highest_polar_longitudinal_frequency_cm-1": 957}, "measured": ["Measured: static permittivity 47 (ceramic, microwave).", "Measured: static permittivity 51 (microwave dielectric ceramic)."], "structure": {"cell": {"a": 14.673, "b": 3.805, "c": 15, "beta": 93.01}, "sites": [["Bi", "8f", 0.1788, 0.1717, 0.3197], ["Ti", "8f", 0.0522, 0.2508, 0.6403], ["Ti", "8f", 0.1464, 0.26, 0.0171], ["O", "4e", 0, 0.7718, 0.25], ["O", "8f", 0.054, 0.2496, 0.9254], ["O", "8f", 0.0786, 0.2519, 0.1285], ["O", "8f", 0.1376, 0.2469, 0.5345], ["O", "8f", 0.1839, 0.259, 0.7228], ["O", "8f", 0.2308, 0.2335, 0.9171]], "relaxed_in": "r²SCAN", "starting_structure": "a measured one from the Crystallography Open Database"}, "ground_state": {"method": "r²SCAN", "program": "dft", "energy_above_hull_meV_per_atom": 0, "magnetic_order": "none"}, "notes_on_the_results": {"notes": ["Of the 50.1 that the ions add to the mean permittivity, 10.6 comes from the vibration at 61 cm⁻¹ (kinetic energy 43% Bi, 31% O and 26% Ti), 5.49 from that at 64 cm⁻¹ (42% Bi, 29% Ti and 28% O) and 5.31 from that at 228 cm⁻¹ (58% O and 42% Ti). The polar vibrations' mean frequency, weighted by what each adds and taken over inverse squares, is 101 cm⁻¹.", "The lowest optical vibration's kinetic energy is 97% Bi, and the highest one's 92% O.", "The structure's symmetry forbids piezoelectricity.", "The remaining notes are on the crystal's structure and ground state.", "Without spin–orbit coupling, a wide gap in r²SCAN of an oxide of Bi is typically within about 10% of the measured edge of absorption."]}, "run_times": {"this_property": ["r²SCAN DFPT Γ-point phonons, permittivity and Born charges with their ground state (34 atoms, 48 k-points, further k-points of its own for the field's response): 2.9 min on 16 vCPUs (AMD EPYC).", "r²SCAN DFPT Γ-point phonons with their ground state (34 atoms, 150 k-points): 6.1 min on 16 vCPUs (AMD EPYC).", "Together these used 2.4 vCPU-hours."]}}